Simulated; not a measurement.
{"formula": "LaPd2Al2", "space_group": "P4/nmm", "property": "relaxed structure and formation energy", "method": {"name": "r²SCAN", "program": "dft", "known_error": "On alloys and other crystals with few anions or none in our tests, it missed measured formation enthalpies by 0.05 eV per atom and volumes by 1.5% on average."}, "notes": ["A learned potential took the relaxation's first steps, and DFT finished it. No distortion of lower symmetry was looked for, except any that an order of spins or orbitals brings, so the crystal may be unstable against one.", "The hull is built from a list of measured and predicted phases of these elements, in the same method. Most of those were relaxed by a learned potential and then loosely by DFT, which in a few left the potential's cell as it was.", "In our tests the cohesive energies of 22 transition metals missed by 0.4 eV per atom on average, and a compound carries its elements' errors in proportion.", "The states at the Fermi level are averaged over about 0.1 eV.", "A label such as Pd1 counts that element's sites, in the structure's order.", "The formation energy is relative to double hcp La, fcc Pd (ferromagnetic in r²SCAN, unlike the real metal; the moments lower it by about 10 meV per atom) and fcc Al.", "Our list of phases has no other structure of this formula, so none was compared."], "caution": "Some of these results are doubtful; see the notes after them.", "values": {"formation_energy_eV_per_atom": -0.889, "energy_above_hull_meV_per_atom": 0, "cohesive_energy_eV_per_atom": 4.75, "band_gap_eV": 0.0, "states_at_fermi_level_per_eV_per_atom": 0.71, "unenhanced_sommerfeld_coefficient_mJ_per_K2_per_mol_of_atoms": 1.67, "density_g_per_cm3": 6.83, "volume_Å3_per_atom": 19.73, "magnetic_order": "none", "dimensions_of_bonding": 3, "is_polar": false, "nearest_neighbours_Å": {"Pd–Al": 2.52, "La–Pd": 3.34}, "neighbours": {"La": "8 Pd (4 at 3.34 and 4 at 3.36 Å) and 8 Al (4 at 3.37 and 4 at 3.38 Å)", "Pd1": "4 Al at 2.52 Å, 4 Pd at 3.13 Å and 4 La at 3.34 Å", "Pd2": "5 Al (1 at 2.52 and 4 at 2.57 Å) and 4 La at 3.36 Å", "Al1": "4 Pd at 2.57 Å, 4 Al at 3.13 Å and 4 La at 3.37 Å", "Al2": "5 Pd at 2.52 Å and 4 La at 3.38 Å"}, "lowest_mixture_of_other_formulas": [{"formula": "LaPd2Al3", "space_group": "P6/mmm", "share_of_atoms": 0.343, "formation_energy_eV_per_atom": -0.877, "structure_is_from": "the Materials Project"}, {"formula": "LaPd3Al2", "space_group": "Pnma", "share_of_atoms": 0.343, "formation_energy_eV_per_atom": -0.915, "structure_is_from": "OQMD"}, {"formula": "La3Pd4Al4", "space_group": "Immm", "share_of_atoms": 0.314, "formation_energy_eV_per_atom": -0.875, "structure_is_from": "Alexandria"}], "energy_above_that_mixture_meV_per_atom": 0}, "structure": {"origin_choice": 2, "cell": {"a": 4.424, "c": 10.079}, "sites": [["La", "2c", 0.25, 0.25, 0.2478], ["Pd", "2a", 0.75, 0.25, 0], ["Pd", "2c", 0.25, 0.25, 0.6295], ["Al", "2b", 0.75, 0.25, 0.5], ["Al", "2c", 0.25, 0.25, 0.8795]], "relaxed_in": "r²SCAN", "before_relaxation": {"source": "a calculated one from the Materials Project", "space_group": "P4/nmm", "origin_choice": 2, "cell": {"a": 4.438, "c": 10.003}, "sites": [["La", "2c", 0.25, 0.25, 0.2468], ["Pd", "2a", 0.75, 0.25, 0], ["Pd", "2c", 0.25, 0.25, 0.6285], ["Al", "2b", 0.75, 0.25, 0.5], ["Al", "2c", 0.25, 0.25, 0.8786]]}}, "notes_on_the_results": {"notes": ["In a separate calculation of its elastic constants at 0 K, a strain lowered the structure's energy, so it came out mechanically unstable. These values are for it undistorted.", "The relaxed crystal is itself among the listed phases, one from the Materials Project, and the Materials Project or the COD lists a sample in its space group.", "No lower state came from starting with parallel or opposed spins."]}, "run_times": {"relaxation_and_ground_state": ["r²SCAN single point, 8 runs (10 atoms): from 8 s (196 k-points, light settings) to 77 s (192 k-points, spin-polarised, light settings) on 4 vCPUs, summing to 3.9 min.", "r²SCAN single point, 4 runs (20 atoms, spin-polarised, light settings): from 37 s (96 k-points) to 50 s (98 k-points) on 16 vCPUs, summing to 2.8 min.", "r²SCAN relaxation (10 atoms, 196 k-points, 6 steps): 48 s on 4 vCPUs (Intel Xeon).", "r²SCAN single point with band energies (10 atoms, 256 k-points, bands at 115 k-points): 9 s on 16 vCPUs (AMD EPYC).", "Together these used 66 vCPU-minutes."]}}